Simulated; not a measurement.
{"formula": "HfPdAl", "space_group": "P-62c", "property": "electric field gradients and quadrupole couplings", "method": {"name": "r²SCAN", "program": "our DFT code", "known_error": "In our tests on 74 crystals, 83 quadrupole couplings of various elements lay typically 10% from the measured ones, and within 25% four times in five, though small ones can be far off."}, "notes": ["The gradients are for atoms at rest. Vzz is the tensor's principal value of largest size. A coupling is the size of eQVzz/h, for the isotope's tabulated quadrupole moment Q (Stone, IAEA, INDC(NDS)-0833, 2021). A site's number counts its element's sites in the structure's order.", "Spin–orbit coupling is left out, which can move the gradients at and beside Hf. In our tests it moved some heavy elements' by next to nothing, and Bi's in Bi₂Se₃ by over half."], "caution": "Some of these results are doubtful; see the notes after them.", "structure": {"cell": {"a": 7.153, "c": 7.02}, "sites": [["Hf", "6h", 0.0193, 0.414, 0.25], ["Pd", "2b", 0, 0, 0.25], ["Pd", "4f", "1/3", "2/3", 0.5286], ["Al", "6g", 0.7415, 0, 0]], "relaxed_in": "r²SCAN", "starting_structure": "a guess, made by putting other elements into another crystal's structure, and relaxing or resizing it with learned potentials"}, "values": {"sites": {"Hf": {"Vzz_1e21_V_per_m2": 11.7, "asymmetry": 0.49, "isotope": "177Hf", "quadrupole_coupling_size_MHz": 952, "highest_NQR_line_MHz": 199}, "Pd1": {"Vzz_1e21_V_per_m2": 8.04, "asymmetry": 0.0, "isotope": "105Pd", "quadrupole_coupling_size_MHz": 128, "highest_NQR_line_MHz": 38.5}, "Pd2": {"Vzz_1e21_V_per_m2": 6.18, "asymmetry": 0.0, "isotope": "105Pd", "quadrupole_coupling_size_MHz": 98.6, "highest_NQR_line_MHz": 29.6}, "Al": {"Vzz_1e21_V_per_m2": 1.07, "asymmetry": 0.6, "Vzz_axis": "at 48° to its shortest bond (to Pd)", "isotope": "27Al", "quadrupole_coupling_size_MHz": 3.79, "highest_NQR_line_MHz": 1.07}}}, "ground_state": {"method": "r²SCAN", "program": "our DFT code", "energy_above_hull_meV_per_atom": 0, "magnetic_order": "none"}, "notes_on_the_results": {"notes": ["By Löwdin's projections, Al's p orbital along the axis of Vzz holds 0.80 electrons, and the two across it 0.87 each on average. These counts move charge from anions to cations, so they compare only between sites with like neighbours, and to about 0.03 electron. In our tests an imbalance of under 0.2 electron followed the gradient poorly.", "The gradient at Pd1 and Pd2 is what is left of large parts that cancel. In our repeats of gradients over 0.3 × 10²¹ V/m² that passed our other checks, our DFT code's and VASP's sizes differed by over a quarter at 3 of 36 sites of Pd and 12 of 55 of Pt.", "At Hf, Pd1 and Pd2, a coarser mesh of k-points may change the gradient by up to a quarter, or by 0.04 × 10²¹ V/m² where it is small."]}, "run_times": {"this_property": ["Our DFT code, r²SCAN single point with electric field gradients (18 atoms, 9×9×9 k-mesh): 21 s on 16 vCPUs (AMD EPYC).", "Our DFT code, r²SCAN single point with electric field gradients (18 atoms, 7×7×7 k-mesh): 53 s on 4 vCPUs (Intel Xeon).", "Our DFT code, r²SCAN single point (18 atoms, 7×7×7 k-mesh): 79 s on 4 vCPUs (Intel Xeon).", "Together these used 14 vCPU-minutes."]}}